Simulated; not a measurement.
{"formula": "CuTiS3", "space_group": "Pnma", "property": "band gap", "method": {"name": "HSE06, without phonons or spin–orbit coupling", "program": "dft", "known_error": "In our tests HSE06 closed several narrow gaps, of up to 0.3 eV, and an optical one of 0.75 eV. A zero can also be false where the real crystal has a lower symmetry."}, "notes": ["The calculation keeps the crystal's symmetry, so it could miss a gap that needs orbitals or charges to order, or atoms to pair."], "structure": {"cell": {"a": 9.51, "b": 3.446, "c": 11.69}, "sites": [["Cu", "4c", 0.2226, 0.25, 0.2103], ["Ti", "4c", 0.3967, 0.25, 0.8799], ["S", "4c", 0.2732, 0.25, 0.3998], ["S", "4c", 0.4159, 0.25, 0.0991], ["S", "4c", 0.4204, 0.25, 0.6792]], "relaxed_in": "r²SCAN", "starting_structure": "a calculated one from the Alexandria database"}, "values": {"band_gap_eV": 0.0}, "ground_state": {"method": "r²SCAN", "program": "dft", "energy_above_hull_meV_per_atom": 73, "band_gap_eV": 0.0, "magnetic_order": "none"}, "run_times": {"this_property": ["HSE06 single point with band energies (20 atoms, 48 k-points, bands at 9 k-points): 42 s on 16 vCPUs (AMD EPYC).", "HSE06 single point (20 atoms, 48 k-points): 44 s on 16 vCPUs (Intel Xeon).", "Together these used 23 vCPU-minutes."]}}